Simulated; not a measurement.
{"formula": "GaN", "space_group": "P4_2/mnm", "property": "lattice thermal conductivity", "of": {"temperature_K": 300}, "method": {"name": "the phonons' Boltzmann equation with three-phonon, four-phonon and isotope scattering, and wave-like tunnelling between branches, on forces from r²SCAN", "program": "The DFT code, phono3py 4.13 and FourPhonon 1.3, with our own scripts for the force constants", "known_error": "In our test of r²SCAN near 300 K on 44 crystals that are bonded in three dimensions, it lay typically 13% above single crystals' measured values and 50% above polycrystals', and one in ten was off by a factor of 2."}, "notes": ["The conductivity is a mean over directions, for the perfect lattice as it is at 0 K, whether or not that survives to this temperature.", "The force constants were fitted to the forces in 90 randomly displaced supercells, with Born charges found by perturbation theory with r²SCAN.", "The strongest bonds set the cubic forces' share, which says little of a loosely held atom.", "The carriers' medians are weighted by the heat that each mode carries, and that of the free path needn't be the product of the other two. These medians follow whichever modes still carry the heat, so more scattering can raise them.", "Branches are counted from the lowest at each wavevector.", "The phonons' mesh has 1,377 wavevectors, and a listed mode's share of the heat is that of all its equivalent wavevectors together. The modes nearest Γ also stand for the longer waves that the mesh misses, so their shares, and those of the lowest frequencies, depend on the mesh.", "The grains' walls are taken to scatter every phonon. The values by axis within one grain include tunnelling.", "Wavevectors q are in the reciprocal axes of the conventional cell.", "The remaining notes are on the crystal's structure and ground state.", "The gap in r²SCAN is typically 20 to 30% too narrow, by our tests."], "structure": {"cell": {"a": 5.468, "c": 3.182}, "sites": [["Ga", "4f", 0.1792, 0.1792, 0], ["N", "4g", 0.1828, 0.8172, 0]], "relaxed_in": "r²SCAN", "starting_structure": "a calculated one from the Alexandria database"}, "values": {"conductivity_W_per_m_K": 150, "conductivity_by_axis_W_per_m_K": {"a": 140, "b": 140, "c": 180}, "isotopically_pure_conductivity_W_per_m_K": 160, "conductivity_in_100_nm_grains_W_per_m_K": 36, "conductivity_by_axis_within_one_100_nm_grain_W_per_m_K": {"a": 30, "b": 30, "c": 48}, "frequency_below_which_heat_is_carried_in_100_nm_grains_cm-1": {"50%": 149, "90%": 247}, "percent_of_heat_by_the_lowest_three_branches_in_100_nm_grains": 44, "lattice_thermal_diffusivity_mm2_per_s": 62, "isochoric_heat_capacity_MJ_per_m3_K": 2.47, "heat_carriers": {"median_free_path_nm": 670, "median_speed_km_per_s": 3.9, "median_lifetime_ps": 140, "percent_of_heat_capacity_that_carries_half_the_heat": 0.95}, "frequency_below_which_heat_is_carried_cm-1": {"50%": 82, "90%": 197}, "percent_of_heat_by_frequency_cm-1": {"0 to 50": 25, "50 to 75": 21, "75 to 100": 13, "100 to 125": 14, "125 to 150": 7, "150 to 175": 6, "175 to 200": 3, "200 to 225": 4, "225 to 250": 3, "over 250": 3}, "percent_of_heat_by_branch": {"1": 25, "2": 29, "3": 19, "4": 11, "5": 3, "6": 2, "7 to 24": 11}, "modes_that_carry_the_most_heat": [{"branch": 2, "at": "q = (1/9, 0, 1/17)", "equivalent_wavevectors": 8, "frequency_cm-1": 38, "speed_km_per_s": 4.1, "lifetime_ps": 1200, "percent_of_heat": 5.2}, {"branch": 3, "at": "q = (1/9, 0, 0)", "equivalent_wavevectors": 4, "frequency_cm-1": 47, "speed_km_per_s": 6.9, "lifetime_ps": 600, "percent_of_heat": 4.6}, {"branch": 3, "at": "q = (1/9, 0, 1/17)", "equivalent_wavevectors": 8, "frequency_cm-1": 67, "speed_km_per_s": 7.3, "lifetime_ps": 280, "percent_of_heat": 3.9}, {"branch": 3, "at": "q = (0, 0, 1/17)", "equivalent_wavevectors": 2, "frequency_cm-1": 50, "speed_km_per_s": 8.0, "lifetime_ps": 710, "percent_of_heat": 3.1}, {"branch": 1, "at": "q = (1/9, 0, 0)", "equivalent_wavevectors": 4, "frequency_cm-1": 26, "speed_km_per_s": 3.8, "lifetime_ps": 1000, "percent_of_heat": 2.4}, {"branch": 2, "at": "q = (1/9, 1/9, 1/17)", "equivalent_wavevectors": 8, "frequency_cm-1": 49, "speed_km_per_s": 4.2, "lifetime_ps": 500, "percent_of_heat": 2.1}, {"branch": 1, "at": "q = (1/9, 0, 1/17)", "equivalent_wavevectors": 8, "frequency_cm-1": 37, "speed_km_per_s": 4.0, "lifetime_ps": 460, "percent_of_heat": 1.9}, {"branch": 3, "at": "q = (1/9, 1/9, 1/17)", "equivalent_wavevectors": 8, "frequency_cm-1": 82, "speed_km_per_s": 7.1, "lifetime_ps": 150, "percent_of_heat": 1.8}], "heat_capacity_weighted_anharmonic_linewidth_percent_of_frequency": 0.55, "cubic_forces_at_classical_thermal_displacements_percent_of_harmonic": 14, "four_phonon_percent_of_heat_carrying_phonons_scattering": 5, "tunnelling_percent_of_conductivity": 0}, "measured": ["Measured on GaN (wurtzite, P63mc): thermal conductivity 2.2 W/(cm K) (300 K).", "Measured on GaN (P63mc): thermal conductivity 2 W/(cm K) (single crystal, 1e+18 carriers per cm³, in the basal plane, 298 K, n-type, laser flash).", "Measured on GaN (P63mc): thermal conductivity 200 W/(m K) (along c).", "Measured on GaN (P63mc): thermal conductivity 2.2 W/(cm K) (n-type).", "Measured on GaN (phase not stated): thermal conductivity 2.1 W/(cm K) (298 K, high-quality single crystal)."], "ground_state": {"method": "r²SCAN", "program": "dft", "energy_above_hull_meV_per_atom": 56, "magnetic_order": "none"}, "notes_on_the_results": {"notes": ["The conductivity would be 5% higher without four-phonon scattering, and 2% lower in the relaxation-time approximation.", "Our own correction for the longest sound waves, which phono3py's mesh samples poorly, gives 13% of the conductivity.", "By the fitted force constants, the lowest optical mode at Γ is 83 cm⁻¹, moving the atoms mostly perpendicular to c, with 85% of its kinetic energy on Ga and 15% on N; and the lowest mode of the waves that double the cell, at X, is 100 cm⁻¹, moving the atoms mostly along c, with 85% of its kinetic energy on Ga and 15% on N. A mode can be low because its atoms are heavy, so these shares needn't show which atom is held most loosely.", "A separate calculation of its harmonic spectrum, by frozen waves, found no imaginary mode at its own wavevectors.", "The remaining notes are on the crystal's structure and ground state.", "The crystal lies 56 meV per atom above another structure of this formula, one from the Materials Project in space group P6_3mc."]}, "run_times": {"this_property": ["Drawing of randomly displaced supercells: 1 s on 4 vCPUs (AMD EPYC).", "r²SCAN single point, 94 runs: from 7 s (24 atoms, 2×2×2 k-mesh) to 23 s (40 atoms, 12 k-points) on 4 vCPUs (AMD EPYC), summing to 20 min.", "r²SCAN DFPT permittivity and Born charges with their ground state (8 atoms, 160 k-points, further k-points of its own for the field's response): 19 s on 4 vCPUs (AMD EPYC).", "phono3py and FourPhonon, phonon Boltzmann transport with three-phonon scattering and randomly sampled four-phonon processes, after a fit of force constants to given forces (8 atoms, 1,377 three-phonon q-points): 3.5 min on 16 vCPUs (AMD EPYC).", "Together these used 2.3 vCPU-hours."]}}